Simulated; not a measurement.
{"film": "amorphous In–Ga oxide (In:Ga = 1:2)", "defect": "one H in an oxygen vacancy", "method": "Plane-wave PAW DFT in VASP 6.6.1, with the potentials In_d, Ga_d_GW, Zn, O and H, at 450 eV, in a periodic amorphous cell of about 72 metal atoms, made self-consistent at the one k-point (¼, ¼, ¼). Each run begins with a rough one in PBEsol, which in a charged cell gives a BRMIX warning, as it starts from neutral atoms. Every run is a single point at a structure that r²SCAN relaxed in our DFT code, in a cell that a learned potential had quenched. A defect's structure is a minimum from a search about one site. It needn't be the lowest there, nor its charge the stable one. The cell has one defect for about 100 O, and a uniform background cancels any charge. Its O are matched to the perfect film's by the least movement, which also names any vacant site, and a distance from the defect is from the nearest of that site and its H. r²SCAN and LAK are meta-GGAs, and HSE06 is a screened hybrid. A quadrupole coupling, as NMR sees it, is C_Q = eQV_zz/h, where V_zz is the largest principal value in size of the electric field gradient at the nucleus, with the atoms at rest and no spin. η is that tensor's asymmetry, from 0 to 1, and near 1 the sign of C_Q means little. Q is 2.85783 for ²H, −25.58 for ¹⁷O, 772 for ¹¹⁵In, 107 for ⁷¹Ga and 122 for ⁶⁷Zn, in mb (Pyykkö, Mol. Phys. 116, 1328, 2018), the last good to 8%. The cores are frozen, so their polarisation is left out. The atoms described are any H, any hydroxyl's O, the nearest metal to any H on metal and, where electrons are trapped, the nearby metal or pair of metals whose spheres gain most s electrons in r²SCAN. Beside an H, those must also match the metals that hold the electrons in our DFT code. If that leaves no O or no metal, the most changed one is added, which is that within 4 Å whose 1s level the defect moves most, up or down. In, Ga and Zn count as bonded to O within 2.65, 2.35 and 2.5 Å, and to H within 2.45, 2.2 and 2.25, and H to O within 1.3.", "film's_making": "The film is modelled by 8 cubic, periodic and stoichiometric cells of 180 atoms, with no surface and no hydrogen of their own. A learned potential cooled each from a melt, at 10 K/ps from 1,900 to 700 K, at no pressure. r²SCAN relaxed the cells to zero pressure, though a cube keeps a shear stress of about 1 GPa, and aged them: it put a vacancy (neutral, and +2) or a proton at each O, or a hydride beside each metal atom, relaxed, undid that and relaxed again, and kept any form that was over 0.04 eV lower with no O–O or metal–metal bond. A wider search can still find lower ones. A sputtered or ALD film isn't made so, and its structure may differ.", "known_errors": "Against PySCF's r²SCAN with all electrons in 11 small molecules, the gradients at In, Ga and Zn were on average 10 to 12% too small with the usual potentials, and 2 to 4% with semicore ones, which free the next s and p shells. With either they were about 4% too small at O, and 3% too large at H. In four cells of amorphous InGaZnO₄, semicore potentials raised In's by 10%, Ga's by 9% and Zn's by 4%. No value here is corrected for that. In five defects' cells with the usual potentials, a cutoff of 600 eV or four k-points moved an element's in r²SCAN by under 1% on average. No larger cell was tried, and no second code has repeated a film.", "lab_check": "Against seven measured couplings of Zn, Ga and O in crystalline oxides and hydroxides, r²SCAN's median miss was 20%, which misses our bar of 15%, LAK's 20% and HSE06's 18%. r²SCAN's were 20 to 26% too small at three Ga, 43% at the one Zn, and up to 17% too large at three O. With semicore potentials, which we tried afterwards, its median miss was 18%. We found none at In or H, or in a film.", "series": "Quadrupole couplings: single H atoms in oxygen vacancies in amorphous In–Ga oxide (In:Ga = 1:2)", "cell": {"name": "cell 2, site 164", "atoms_with_no_defect": "In24 Ga48 O108", "side_Å": 13.1, "film's_density_g/cm³": 5.82}, "charge": "+1", "hydrogen_is": "H on metal", "metals_about_the_vacant_site_in_the_perfect_film": "In2Ga", "atoms_within_4_Å_of_the_defect_or_described_below,_by_their_numbers_in_this_cell,_xyz_in_Å": "the vacant site: -0.19 0.44 0.04; H 179: 0.00 0.00 0.00; Ga 46: 1.42 -0.21 0.82; In 1: -1.48 -1.21 -0.47; O 164: -2.45 0.90 -0.02; In 7: -1.15 2.68 0.10; O 97: 0.84 -0.12 2.55; O 163: 1.53 0.31 -2.19; O 167: 2.17 -1.69 -0.07; O 157: -0.10 -2.09 -2.04; O 102: 2.72 1.02 0.49; Ga 69: 1.70 -1.58 -1.88; Ga 35: -0.04 1.08 -2.90; O 171: -0.50 2.69 -2.05; O 144: -1.63 0.21 -2.70; O 166: -1.73 -2.30 1.30; O 84: 0.86 3.57 0.07; O 178: -1.76 2.55 2.17; O 78: -2.44 0.17 2.87; In 21: -0.72 1.12 3.59; Ga 24: -3.39 1.34 1.64; O 79: 0.33 -3.73 0.49; Ga 68: -3.53 0.56 -1.82; O 134: -3.38 -1.30 -1.22; Ga 25: 2.85 2.93 0.29", "nuclei": [{"nucleus": "²H of atom 179", "is": "an H on metal", "neighbours_(and_how_many_O_each_metal_has)": "Ga at 1.66 Å (3 O), In at 1.97 Å (5 O); nearest O at 2.61 and 2.69 Å", "C_Q_MHz": {"r²SCAN": 0.069, "LAK": 0.071, "HSE06": 0.071}, "η": {"r²SCAN": 0.26, "LAK": 0.25, "HSE06": 0.27}}, {"nucleus": "¹⁷O of atom 157", "is": "the most changed O within 4 Å", "neighbours_(and_how_many_O_each_metal_has)": "Ga at 1.88 Å (4 O), Ga at 1.89 Å (4 O), In at 2.27 Å (5 O)", "from_the_defect_Å": 2.92, "in_the_perfect_film": "Ga at 1.83 Å (4 O), Ga at 1.84 Å (4 O), In at 2.28 Å (6 O)", "moved_from_there_Å": 0.94, "in_the_perfect_film_in_r²SCAN": {"C_Q_MHz": -5.28, "η": 0.82}, "C_Q_MHz": {"r²SCAN": 6.72, "LAK": 6.39, "HSE06": 6.92}, "η": {"r²SCAN": 0.26, "LAK": 0.25, "HSE06": 0.26}}, {"nucleus": "⁷¹Ga of atom 46", "is": "the nearest metal to an H on metal", "neighbours": "O at 1.81, 1.83 and 1.88 Å; H at 1.66 Å; nearest metal Ga at 3.04 Å", "from_the_defect_Å": 1.66, "in_the_perfect_film": "O at 1.82, 1.84, 1.85 and 1.90 Å; nearest metal Ga at 3.07 Å", "moved_from_there_Å": 0.13, "in_the_perfect_film_in_r²SCAN": {"C_Q_MHz": -13.0, "η": 0.84}, "C_Q_MHz": {"r²SCAN": 20.3, "LAK": 20.2, "HSE06": 21.1}, "η": {"r²SCAN": 0.49, "LAK": 0.49, "HSE06": 0.51}}], "other_atoms_within_4_Å": {"columns": "the atom (and its neighbours), its distance from the defect in Å, C_Q in MHz in the perfect film in r²SCAN, the same here in r²SCAN, LAK and HSE06, and η here in r²SCAN", "rows": ["In 1 (5 O and 1 H, was 5 O) 1.97 309 206 204 216 0.92", "O 164 (In2Ga2) 2.30 2.40 2.89 2.78 3.03 0.12", "In 7 (5 O, was 6 O) 2.44 138 -115 -112 -124 0.12", "O 97 (In2Ga) 2.69 5.89 6.38 5.92 6.65 0.33", "O 163 (Ga3) 2.69 6.68 6.34 6.00 6.51 0.15", "O 167 (InGa2) 2.75 6.43 6.33 5.99 6.52 0.46", "O 102 (Ga3) 2.94 6.26 6.27 5.92 6.44 0.07", "Ga 69 (4 O) 2.98 -15.5 -13.6 -13.6 -14.2 0.95", "Ga 35 (4 O) 3.01 -16.3 -12.0 -11.9 -12.4 0.61", "O 171 (In2Ga2) 3.08 -2.55 -2.21 -2.08 -2.29 0.14", "O 144 (In2Ga2, was InGa2) 3.10 5.09 4.22 4.01 4.40 0.56", "O 166 (In2Ga) 3.16 -4.53 5.47 -5.08 5.77 0.97", "O 84 (In2Ga2) 3.30 1.89 2.34 2.25 2.40 0.76", "O 178 (In3Ga) 3.39 2.16 -2.41 2.30 -2.51 0.94", "O 78 (In2Ga, was In3Ga) 3.63 -2.26 5.18 4.77 5.45 0.40", "In 21 (6 O) 3.66 170 134 129 142 0.97", "Ga 24 (5 O) 3.70 20.6 25.7 26.0 26.5 0.06", "O 79 (In2Ga) 3.78 4.35 4.28 4.00 4.49 0.45", "Ga 68 (6 O) 3.82 -16.1 -21.6 -21.9 -22.3 0.39", "O 134 (In2Ga, was In2Ga2) 3.83 -3.52 4.04 3.87 4.18 0.60", "Ga 25 (5 O) 3.94 -15.5 -17.7 -17.9 -18.5 0.94"]}, "run_times": ["r²SCAN ground state, with core levels and field gradients, in VASP, 2 runs (180 atoms): 752 to 780 s each on 16 vCPUs (AMD EPYC).", "LAK ground state, with core levels and field gradients, in VASP (180 atoms): 901 s on 16 vCPUs (Intel Xeon).", "HSE06 ground state, with core levels and field gradients, in VASP (180 atoms): 3,828 s on 16 vCPUs (AMD EPYC)."]}